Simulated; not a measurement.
{"formula": "MgGeN2", "space_group": "Pna2_1", "property": "point defect", "of": {"defect": "Tb on Mg's site"}, "method": {"name": "r²SCAN supercell at one k-point, searched from several starting structures in PBEsol, corrected for its size, and set against HSE06's band edges, with the 4f electrons of Tb held in the core, as many as Tb³⁺ has", "program": "VASP 6.6.1, with our DFT code for the band edges and the permittivity, and pydefect 0.10.1 for the correction", "known_error": "This sort of defect wasn't checked systematically, but donors' levels deeper than 0.1 eV were 0.4 eV from measured ones on average, and anion vacancies' 0.6 eV; any level at which the 4f shell of Tb gains or loses an electron is missing, and so is any charge that needs one; formation energies were 0.5 eV off for Schottky and Frenkel pairs, nearly all in halides, and a like calculation of neutral oxygen vacancies was 0.8 eV off."}, "notes": ["Charges from +1 to −1 were calculated, in a supercell of 64 atoms whose images lie 10.0 Å apart. There, at one mean-value k-point, away from Γ, VASP relaxed nine defect structures with PBEsol, and then, with r²SCAN, the best at each charge that the defect held. A relaxation stops, often at its first step in the second functional, once it is predicted to gain under 4 meV more in the first or 8 meV in the second, and that gain is counted. One that runs out of steps may have up to 50 meV left. The size correction (after Kumagai and Oba) uses a static permittivity of 8.0 to 9.4 by axis.", "The 4f electrons of Tb are held in the core, so any band edge, level or trapping that they would bring is left out.", "A DX centre isn't ruled out, since the search has missed that deep state of charge −1 in other such donors. Only the nearest neighbours are listed, so longer bonds may be left out. HSE06 often makes so wide a gap too narrow, by a few tenths of an eV or, in the widest, by over 2 eV, so levels may lie further from one edge or both than is given, and one just inside the true gap may be missed. The edges' error also passes into the formation energies of charged states, and of those with a shallow or localised carrier.", "The remaining notes are on the crystal's structure and ground state.", "The gap in r²SCAN is typically 20 to 30% too narrow, by our tests."], "structure": {"cell": {"a": 5.497, "b": 6.606, "c": 5.171}, "sites": [["Mg", "4a", 0.0849, 0.1234, 0], ["Ge", "4a", 0.0736, 0.6258, 0.0078], ["N", "4a", 0.0598, 0.6066, 0.3673], ["N", "4a", 0.1006, 0.1439, 0.406]], "relaxed_in": "r²SCAN", "starting_structure": "a calculated one from the Materials Project"}, "values": {"host_band_gap_eV": 4.14, "stable_charges": [1, 0], "transition_levels": [{"charges": "+1/0", "above_valence_band_eV": 4.09, "below_conduction_band_eV": 0.05, "kind": "shallow donor"}], "formation_energy_with_fermi_level_at_valence_band_top_eV": {"+1": -0.82, "0": 3.27, "-1": 8.11}, "formation_energy_with_fermi_level_in_mid_gap_eV": 1.25, "growth_for_these_energies": {"favours_the_defect": "most", "chemical_potentials_from_elements_at_0_K_eV": {"Tb": -2.85, "Mg": -0.88}, "in_equilibrium_with": ["elemental Ge", "N₂ gas at 1000 K and 1 bar", "solid TbN from the Materials Project"]}}, "ground_state": {"method": "r²SCAN", "program": "our DFT code", "energy_above_hull_meV_per_atom": 0, "magnetic_order": "none"}, "notes_on_the_results": {"notes": ["Aligned by the mean electrostatic potential, HSE06's valence-band top lies 0.58 eV below r²SCAN's, and its conduction-band bottom 0.18 eV above r²SCAN's, whose gap is 3.38 eV with the supercell's settings. Unless it is said below, a deep level stays put while those edges move, so its depth changes by that edge's shift.", "The level (+1/0) is shallow: no deeper state of its electron was found by a search that began in PBEsol, and a hydrogen-like model with a calculated band mass of 0.26 free-electron masses binds it by roughly 0.048 eV. No negative state was found to be stable in the gap (though the crossing (+1/−1) lies only 0.33 eV inside the conduction band).", "At a charge of +1, it has 4 N at 2.20 to 2.26 Å, where Mg had 4 N at 2.07 to 2.11 Å.", "At a charge of −1 it or the atoms near it can rearrange, but the best such structure that was found misses being stable by 0.70 eV where it comes nearest: it has 4 N at 2.26 to 2.32 Å, where Mg had 4 N at 2.07 to 2.11 Å, and lies 0.3 Å off the site, and one N atom has moved 0.7 Å away from the defect's site.", "N₂ is taken as no richer than at 1000 K and 1 bar, and all else is at 0 K. With the Fermi level less than 0.82 eV above the valence-band top its energy is below zero, so it would form until it had pushed the Fermi level back.", "The remaining notes are on the crystal's structure and ground state.", "An estimate puts this formula's other structure higher. It rests on a stored DFT result in our DFT code's r²SCAN+rVV10, shifted by a fit to the scale of our DFT code's r²SCAN. Only the shift depends on a structure that a learned potential relaxed."]}, "run_times": {"this_property": ["Our DFT code, r²SCAN single point (16 atoms, 54 k-points): 16 s on 4 vCPUs (AMD EPYC).", "Our DFT code, HSE06 single point with band energies (16 atoms, 36 k-points, bands at 1 k-point): 32 s on 16 vCPUs (Intel Xeon).", "Our DFT code, r²SCAN single point with band energies (16 atoms, 108 k-points, bands at 4 k-points): 24 s on 4 vCPUs (AMD EPYC).", "Our DFT code, r²SCAN DFPT Γ-point phonons, permittivity and Born charges with their ground state (16 atoms, 54 k-points, 54-point k-mesh for the density and further k-points of its own for the field's response): 37 s on 16 vCPUs (AMD EPYC).", "pydefect, finite-size charge corrections, 16 runs: 2 to 4 s each on 4 vCPUs (Intel Xeon), summing to 39 s.", "Its runs, timed or not, include those on the perfect crystal, and any on an element, but not those behind its hull of competing phases."]}}